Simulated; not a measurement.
{"material": "amorphous Y₀.₉Al₀.₁O₁.₅ on GaN", "family": "amorphous insulators on GaN and silicon carbide", "design": {"channel": "GaN", "host": "Y", "guest": "Al", "share": 0.1, "nitrogen": 0}, "what": "one cell of amorphous Y₀.₉Al₀.₁O₁.₅", "formula": "Al4Y36O60", "method": "Quenched from the melt with the learned potential PET-MAD, which also gave the vibrations, and relaxed with its cell in r²SCAN (our DFT code). The gap with vibrations is from one snapshot, so its difference from the gap at rest is noisy. A gap is at Γ. It passes over one filled level for every 20 anions, and up to as many empty ones that are spread over fewer than ten atoms. The optical permittivity is from r²SCAN in VASP.", "check_against_measurements": {"summary": "Barriers for holes were compared with 18 photoemission values from three groups, mostly of simple oxides on GaN. A change of insulator within one group's values was 0.63 eV off, against 1.03 eV for predicting no change, but among the metal oxides alone it was hardly better than predicting no change. Barriers for electrons failed the same check (1.6 eV off, no better than no change), and oxynitrides, the interface's own dipole and the other properties are unchecked.", "properties": {"barrier for holes": {"bar": "missed, with an error in a change of 0.63 eV, where 0.5 was allowed and predicting no change gives 1.03", "least_change_taken_as_resolved": "0.65 eV"}}, "failed": {"barrier for electrons": "an error in a change of 1.63 eV, against a bar of 0.50 and 1.60 for predicting no change"}}, "known_limit": "Against 12 measured cases on GaN and SiC, ten of this method's conduction edges were within about 0.8 eV, as often high as low. MgO's was about 3 eV too low, and that of an oxide of Al and Ti 1.5 eV too high. So a change in the barrier for electrons between insulators was no better than predicting none.", "caveats": ["By our own rule, a cell is partly crystallised if its cations' strongest Bragg peak is over half a perfect crystal's. Glassy ones have 0.15 to 0.4 of it, and some lie between.", "The hybrid's gaps of these glasses can miss those of real films by about 2 eV either way. Silica's is 9.9 eV against a measured 8.9 (Afanas'ev and Stesmans, 2000), and MgO's barriers on GaN are 2.3 eV for holes and 0.1 for electrons, against a measured 1.2 and 2.8 (Supardan and colleagues, 2019)."], "quench_ps": 14.1, "partly_crystallised": false, "density_g_cm3": 4.732, "optical_permittivity_zz": 3.626, "gap_ev": {"r2scan": 4.167, "hse06": 5.147, "dielectric_dependent_pbe0": 6.107, "dielectric_dependent_pbe0_with_vibrations": 5.896}, "cations": {"Al": {"anions_around": 4.25, "median_bond_angstrom": 1.788}, "Y": {"anions_around": 6.028, "median_bond_angstrom": 2.282}}, "largest_force_left_ev_angstrom": 0.047, "structure_from_learned_potential": {"lattice_angstrom": [[11.445, 0.0, 0.0], [0.0, 11.445, 0.0], [0.0, 0.0, 11.445]], "sites_fractional": [["O", 0.4719, 0.9739, 0.2691], ["Y", 0.276, 0.4854, 0.504], ["O", 0.3773, 0.9759, 0.0035], ["O", 0.8824, 0.9773, 0.9918], ["Y", 0.8135, 0.0876, 0.3833], ["Y", 0.6599, 0.2649, 0.6921], ["O", 0.3509, 0.3618, 0.6233], ["Y", 0.2016, 0.9773, 0.6183], ["O", 0.6652, 0.9819, 0.1093], ["O", 0.6429, 0.1645, 0.5222], ["Y", 0.8536, 0.3258, 0.9031], ["O", 0.2776, 0.3271, 0.8783], ["Y", 0.2123, 0.2676, 0.709], ["O", 0.0441, 0.6941, 0.7687], ["O", 0.3176, 0.8399, 0.7178], ["Y", 0.4908, 0.6104, 0.3157], ["Y", 0.695, 0.9784, 0.6295], ["Y", 0.3314, 0.3408, 0.2344], ["O", 0.7795, 0.7068, 0.004], ["Y", 0.586, 0.3386, 0.4038], ["O", 0.4463, 0.2322, 0.0634], ["O", 0.9534, 0.2684, 0.0652], ["Y", 0.9662, 0.1141, 0.7128], ["Al", 0.5548, 0.3135, 0.9831], ["O", 0.3232, 0.6019, 0.6564], ["O", 0.7086, 0.2216, 0.2831], ["O", 0.9633, 0.1977, 0.3066], ["O", 0.6736, 0.2184, 0.0149], ["O", 0.084, 0.8676, 0.5073], ["Y", 0.8467, 0.3497, 0.2188], ["Y", 0.0309, 0.8772, 0.9307], ["O", 0.536, 0.4514, 0.0448], ["Y", 0.1904, 0.664, 0.1539], ["O", 0.3412, 0.7969, 0.1577], ["O", 0.347, 0.5691, 0.9033], ["O", 0.1983, 0.237, 0.116], ["O", 0.043, 0.2558, 0.8201], ["O", 0.3573, 0.5469, 0.1659], ["O", 0.041, 0.9441, 0.7481], ["Y", 0.937, 0.5911, 0.3752], ["Y", 0.4987, 0.0528, 0.4448], ["Y", 0.7124, 0.0514, 0.9281], ["Al", 0.2487, 0.907, 0.0704], ["O", 0.8663, 0.5522, 0.2079], ["O", 0.5838, 0.8925, 0.9042], ["O", 0.2938, 0.0951, 0.7679], ["Y", 0.5698, 0.1348, 0.1776], ["O", 0.6356, 0.7516, 0.2354], ["Y", 0.6801, 0.5691, 0.1207], ["Y", 0.0545, 0.2923, 0.4454], ["O", 0.1978, 0.3708, 0.3614], ["O", 0.1035, 0.6756, 0.3241], ["O", 0.145, 0.0152, 0.0053], ["O", 0.677, 0.94, 0.4222], ["O", 0.1709, 0.9342, 0.2172], ["O", 0.8685, 0.0335, 0.5622], ["O", 0.6186, 0.6905, 0.4728], ["Y", 0.2357, 0.694, 0.8075], ["Y", 0.9365, 0.5895, 0.0338], ["O", 0.5541, 0.3375, 0.8327], ["O", 0.599, 0.412, 0.5797], ["O", 0.1066, 0.517, 0.0879], ["Al", 0.6939, 0.791, 0.3778], ["O", 0.8038, 0.422, 0.7196], ["O", 0.8044, 0.169, 0.7935], ["Y", 0.0281, 0.8546, 0.3267], ["O", 0.6422, 0.4817, 0.2884], ["Y", 0.2951, 0.1518, 0.9695], ["Y", 0.032, 0.1113, 0.1429], ["O", 0.9941, 0.7692, 0.1033], ["Y", 0.816, 0.8553, 0.1365], ["O", 0.7738, 0.8272, 0.7225], ["O", 0.1069, 0.1545, 0.5849], ["O", 0.8911, 0.6253, 0.5716], ["Y", 0.4502, 0.7402, 0.5944], ["O", 0.3702, 0.7122, 0.4224], ["O", 0.9081, 0.9834, 0.2486], ["Y", 0.118, 0.3633, 0.9819], ["O", 0.5964, 0.0856, 0.7652], ["Y", 0.7045, 0.5605, 0.6031], ["O", 0.984, 0.4737, 0.8882], ["O", 0.569, 0.6284, 0.7231], ["O", 0.5152, 0.9203, 0.6105], ["O", 0.5361, 0.677, 0.0216], ["O", 0.4229, 0.4511, 0.3835], ["Y", 0.433, 0.4665, 0.7574], ["Y", 0.3167, 0.8781, 0.3326], ["Y", 0.6623, 0.7342, 0.8582], ["Y", 0.4425, 0.9743, 0.7923], ["O", 0.1992, 0.7859, 0.979], ["Al", 0.4312, 0.5629, 0.0293], ["O", 0.7876, 0.4452, 0.0322], ["O", 0.1087, 0.4182, 0.5963], ["O", 0.4606, 0.2156, 0.3234], ["O", 0.9066, 0.4066, 0.4018], ["Y", 0.9792, 0.5079, 0.7025], ["Y", 0.5149, 0.8578, 0.0964], ["O", 0.8474, 0.7704, 0.3559], ["Y", 0.9508, 0.8061, 0.636], ["O", 0.3219, 0.9993, 0.4766]]}, "structure_after_r2scan": {"lattice_angstrom": [[11.654, 0.001, 0.15], [0.001, 11.378, 0.305], [0.15, 0.305, 11.307]], "sites_fractional": [["O", 0.4693, 0.969, 0.2721], ["Y", 0.2756, 0.4967, 0.4999], ["O", 0.3759, 0.9765, 0.0015], ["O", 0.8684, 0.9645, 0.9674], ["Y", 0.8206, 0.0845, 0.3812], ["Y", 0.6582, 0.2639, 0.6918], ["O", 0.3471, 0.3672, 0.622], ["Y", 0.1974, 0.9768, 0.6186], ["O", 0.6627, 0.984, 0.108], ["O", 0.6413, 0.1615, 0.5229], ["Y", 0.854, 0.3232, 0.9062], ["O", 0.2736, 0.3328, 0.8709], ["Y", 0.208, 0.2674, 0.7048], ["O", 0.0423, 0.691, 0.7664], ["O", 0.3137, 0.84, 0.7207], ["Y", 0.4952, 0.613, 0.3185], ["Y", 0.6912, 0.9753, 0.6268], ["Y", 0.34, 0.3413, 0.2384], ["O", 0.7787, 0.7064, 0.0013], ["Y", 0.5886, 0.3374, 0.406], ["O", 0.4516, 0.2313, 0.0645], ["O", 0.9622, 0.2659, 0.0682], ["Y", 0.9616, 0.1143, 0.7131], ["Al", 0.5572, 0.314, 0.9782], ["O", 0.315, 0.6018, 0.663], ["O", 0.7177, 0.2229, 0.2812], ["O", 0.9724, 0.1962, 0.3148], ["O", 0.6768, 0.2224, 0.0079], ["O", 0.0854, 0.8695, 0.4996], ["Y", 0.8576, 0.3496, 0.219], ["Y", 0.0344, 0.8883, 0.9359], ["O", 0.5426, 0.4534, 0.0322], ["Y", 0.1975, 0.653, 0.1554], ["O", 0.3374, 0.7956, 0.1638], ["O", 0.3452, 0.5727, 0.9122], ["O", 0.2066, 0.2396, 0.118], ["O", 0.0376, 0.2589, 0.8135], ["O", 0.3608, 0.5397, 0.1683], ["O", 0.0397, 0.9429, 0.7453], ["Y", 0.9327, 0.5894, 0.3754], ["Y", 0.498, 0.0472, 0.4442], ["Y", 0.7056, 0.0499, 0.9226], ["Al", 0.2491, 0.9067, 0.0712], ["O", 0.8673, 0.554, 0.2066], ["O", 0.5802, 0.8905, 0.9051], ["O", 0.2941, 0.097, 0.7661], ["Y", 0.5804, 0.1379, 0.1793], ["O", 0.6393, 0.7556, 0.2349], ["Y", 0.6842, 0.5657, 0.1193], ["Y", 0.0599, 0.2975, 0.4453], ["O", 0.2031, 0.378, 0.3585], ["O", 0.1019, 0.6701, 0.3233], ["O", 0.1479, 0.0219, 0.0051], ["O", 0.6791, 0.9414, 0.4192], ["O", 0.1723, 0.9396, 0.2185], ["O", 0.8684, 0.0265, 0.5661], ["O", 0.6129, 0.692, 0.4743], ["Y", 0.2282, 0.6917, 0.8124], ["Y", 0.9385, 0.5953, 0.0283], ["O", 0.5417, 0.3287, 0.8266], ["O", 0.6119, 0.4156, 0.574], ["O", 0.106, 0.5197, 0.0802], ["Al", 0.6927, 0.7924, 0.3769], ["O", 0.8014, 0.4289, 0.7299], ["O", 0.802, 0.1735, 0.7902], ["Y", 0.0256, 0.8499, 0.318], ["O", 0.6406, 0.4863, 0.2905], ["Y", 0.3032, 0.1579, 0.9701], ["Y", 0.0513, 0.1165, 0.1568], ["O", 0.989, 0.7749, 0.1051], ["Y", 0.813, 0.8549, 0.1327], ["O", 0.7657, 0.813, 0.7131], ["O", 0.1066, 0.1549, 0.5852], ["O", 0.8903, 0.6278, 0.5704], ["Y", 0.4468, 0.737, 0.6001], ["O", 0.3669, 0.7026, 0.4278], ["O", 0.9111, 0.9866, 0.2387], ["Y", 0.1159, 0.3652, 0.9807], ["O", 0.5946, 0.0826, 0.7618], ["Y", 0.7034, 0.5666, 0.6134], ["O", 0.9835, 0.4732, 0.889], ["O", 0.5601, 0.6269, 0.7303], ["O", 0.5146, 0.9165, 0.6132], ["O", 0.5353, 0.6788, 0.0343], ["O", 0.426, 0.4487, 0.386], ["Y", 0.4167, 0.4609, 0.7657], ["Y", 0.3097, 0.8743, 0.3388], ["Y", 0.6559, 0.7319, 0.8607], ["Y", 0.438, 0.9726, 0.7917], ["O", 0.1979, 0.7872, 0.9843], ["Al", 0.4361, 0.5632, 0.0308], ["O", 0.7952, 0.4416, 0.0389], ["O", 0.1087, 0.4227, 0.5902], ["O", 0.4689, 0.214, 0.3243], ["O", 0.909, 0.4032, 0.4039], ["Y", 0.979, 0.5075, 0.7007], ["Y", 0.5129, 0.8607, 0.1013], ["O", 0.8439, 0.7711, 0.3527], ["Y", 0.9476, 0.8091, 0.6352], ["O", 0.3236, 0.9939, 0.4783]]}, "run_times": ["r²SCAN and HSE06 on the channel's crystal in our DFT code (4 atoms): 11 s on 16 vCPUs (Intel Xeon).", "melt, quench and vibrations of the glass with PET-MAD, 6 runs (100 atoms): 1,407 to 1,757 s each on 4 vCPUs (AMD EPYC).", "r²SCAN relaxation of the glass in our DFT code, 6 runs (100 atoms): 154 to 314 s each on 16 vCPUs (AMD EPYC).", "levels of the glass in our DFT code, once with HSE06 and twice with dielectric-dependent PBE0, 6 runs (100 atoms): 286 to 358 s each on 16 vCPUs (AMD EPYC, Intel Xeon).", "melt and quench of the insulator on the channel with PET-MAD, 10 runs (282 atoms): 1,292 to 1,798 s each on 16 vCPUs (AMD EPYC, Intel Xeon).", "r²SCAN relaxation of the stack in our DFT code, 10 runs (372 atoms): 326 to 646 s each on 16 vCPUs (AMD EPYC, Intel Xeon)."]}